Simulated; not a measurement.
{"formula": "Ba2YSb2", "space_group": "Ibam", "property": "altermagnetism and spin splitting", "method": {"name": "r²SCAN+rVV10", "program": "dft", "known_error": "Its classing of a given order agreed with a second analysis for all 137 antiferromagnets in our tests, so it is as sure as the calculated order and structure."}, "notes": ["The values leave out spin–orbit coupling.", "The remaining notes are on the crystal's structure and ground state.", "r²SCAN+rVV10 can give a metal moments that are too large, or that the real one lacks, and can choose the wrong order."], "caution": "The crystal's structure or ground state is in some doubt; see the notes after the results.", "structure": {"cell": {"a": 8.214, "b": 14.021, "c": 7.085}, "sites": [["Ba", "8j", 0.1573, 0.354, 0], ["Y", "4a", 0, 0, 0.25], ["Sb", "8j", 0.2351, 0.1108, 0]], "relaxed_in": "r²SCAN+rVV10", "starting_structure": "a calculated one from the Alexandria database"}, "values": {"is_altermagnet": false, "largest_spin_moment_within_a_sphere_μB": 0.29}, "ground_state": {"method": "r²SCAN+rVV10", "program": "dft", "energy_above_hull_meV_per_atom": 113, "magnetic_order": "antiferromagnetic", "kind_of_order_is_decided_in_this_method": false}, "notes_on_the_results": {"notes": ["In the calculated order, spins are parallel out to 7.08 Å, and opposed in all of the Y–Y pairs at 8.12 Å and in none at 8.21 Å. The real crystal's pattern can be another.", "It isn't an altermagnet, since a translation takes one spin's atoms to the other's, which makes the two spins' bands the same at every k-point. None of the orders that were searched is one.", "The remaining notes are on the crystal's structure and ground state.", "The magnetic order is undecided, since the lowest states are too close to rank with confidence."]}}